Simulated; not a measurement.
{"formula": "LaMoO4", "space_group": "C2/c", "property": "barrier to an ion's migration", "of": {"ion": "La", "charge": 3, "mechanism": "vacancy", "path": "the easiest"}, "method": {"name": "r²SCAN+U (U = 2.7 eV on Mo) in a supercell, on paths from nudged elastic bands in the learned potential PET-OMat", "program": "The DFT code, with UPET 0.3.1 and ASE 3.30 for the paths", "known_error": ""}, "notes": ["The barrier is the least energy, above the lowest form of one isolated vacancy, at which the hops that were found join into an endless path. The energy to make the vacancy, its binding to other defects, and zero-point motion are left out.", "The supercell has 96 atoms and repeats every 10.3 Å, with the crystal's lattice held. The vacancy is made by removing La³⁺, against a uniform background charge, so no polaron goes with it. A real vacancy may take a lower charge than that.", "The potential's own figures and the size corrections come from structures that the learned potential PET-OMat relaxed and DFT didn't. The potential was trained on PBE, and has no notion of charge.", "Each energy has its own size correction, for the strain between the defect and its periodic copies, which the potential finds in a cell of 192 atoms. By a sum over point charges, the charge's interaction with its copies makes the barrier too high by about 5.7 eV divided by the static permittivity, which wasn't calculated.", "The search follows a limited number of forms and hops, and can miss a lower path.", "Fixed settings of the search for hops, unless a run says otherwise: BFGS relaxes the defect's forms to 0.015 eV/Å or for 150 steps, whichever comes first. Each hop is first relaxed halfway along, in up to 5 of the roomiest ways past the atoms in between. Only hops that may bear on a barrier, and a few more, get a band, by one of those ways. Another way gets one only if its middle lies below that band's top, so a lower way can be missed. A band starts with 5 to 9 images between its ends, and has springs of 1 eV/Å² and the improved tangent. FIRE moves it to 0.3 eV/Å or for 25 steps, and then, with its top image climbing and looser limits for the others, to 0.04 eV/Å or for 80 steps. A band that passes a resting place is split there. A top image that hasn't settled is then moved on its own, by BFGS. A hop is given up if its ends relax to other places, if over 0.12 eV/Å is left on its top image, or if an atom jumps over 2.2 Å between images. In a larger cell BFGS relaxes each form and saddle to 0.01 eV/Å or for 110 steps, with a saddle kept from moving along its unstable mode, or along its band if none is found. It counts as lost there if its fastest atom's distance to one of its 4 nearest neighbours changes by over 0.3 Å. Any band still running 120 minutes into the search is stopped, and so is any relaxation at 180 minutes.", "Fixed settings of the denser bands in PET-OMat: up to 12 hops that still have no saddle, and may decide the easiest path or the barrier that was asked for, get such bands from two starts, and keep the lower. Those have 7 to 35 images between their ends, whatever number the run has set, and springs of 5 eV/Å². FIRE moves them whole for up to 250 steps, and only then do their top images climb, by BFGS. They are given up 220 minutes into the search, and in this potential the search's other two limits on time are 180 minutes longer than usual.", "Fixed settings of DFT's correction of a hop: it takes up to 10 quasi-Newton steps, which start from the potential's force constants and move no atom over 0.2 Å. They end once the next is predicted to change the energy by under 0.02 eV, or 0.06 after the last that is allowed, and that change is added. A saddle whose first forces reach 0.15 eV/Å (rms) is also tested by a step off it, if any step is left.", "The remaining notes are on the crystal's structure and ground state.", "The gap in r²SCAN+U may be too narrow, but a U on Mo or W can also open a gap in a crystal that is really a metal.", "r²SCAN+U can choose the wrong magnetic order, or give one to a crystal that really has none.", "A U can give moments to a compound with one d electron that really has none, as it does the metal SrVO₃, and VO₂, whose ions really pair."], "caution": "Some of these results are doubtful; see the notes after them.", "values": {"barrier_eV": 2.05, "path_crosses_the_crystal": "along c", "hops_calculated_in_DFT": [{"between": "two La sites", "length_Å": 5.15, "direction": "along c", "saddle_above_the_lowest_form_eV": 2.05}], "neighbours_of_the_moving_ion": {"at_the_limiting_saddle": "6 O at 2.26 to 2.47 Å and 3 Mo at 3.19 Å", "nearest_other_atom_there": "O at 3.30 Å", "nearest_O_there_had_they_not_moved": "2.08 to 2.59 Å", "nearest_O_when_it_is_on_its_lattice_site": "8 at 2.43 to 2.62 Å"}, "size_correction_in_the_barrier_eV": 0.09, "by_the_learned_potential_alone": {"barrier_eV": 2.09, "energies_along_the_limiting_hop_without_size_correction_eV": [0.04, 0.17, 0.74, 1.75, 1.96, 2.0, 1.99, 1.93, 0.87, 0.32, 0.01], "limiting_hop_bows_by_Å": 0.4}}, "structure": {"cell": {"a": 7.211, "b": 11.551, "c": 5.152, "beta": 129.69}, "sites": [["La", "4e", 0, 0.1333, 0.25], ["Mo", "4e", 0, 0.5966, 0.25], ["O", "8f", 0.1381, 0.2986, 0.6446], ["O", "8f", 0.2298, 0.4655, 0.187]], "relaxed_in": "r²SCAN+U (U = 2.7 eV on Mo)", "starting_structure": "a calculated one from the Alexandria database"}, "ground_state": {"method": "r²SCAN+U", "program": "dft", "energy_above_hull_meV_per_atom": 10, "magnetic_order": "antiferromagnetic"}, "notes_on_the_results": {"notes": ["Those differ slightly, which adds to the error of any difference between the runs, and can by itself fail a check.", "The supercell's net moment is 2.0 μB with the vacancy at rest, and 4.0 at the saddle. Each was started from one pattern of spins, and other states of the spins or orbitals, which weren't searched, could shift the barrier.", "On the potential's vacancy and saddle, r²SCAN+U found forces of 0.89 eV/Å (rms). Relaxing them in r²SCAN+U moved atoms by up to 0.17 Å. That took 4 steps for the vacancy and 3 steps for the saddle.", "Of 4 candidate hops, the potential has a finished band for 3. The search dropped 1 of the 4 beforehand, for lying over about 5 eV halfway or for sliding to another resting place. With no correction for the cell's size, it has the limiting hop's top at 2.00 eV. The lowest hops that this calculation left to the potential are one of 4.01 Å along ⟨012⟩, with its top at 2.41 eV; one of 3.88 Å along ⟨212⟩, at 2.51 eV.", "Joining hops into one network in all three directions takes 2.81 eV, by a calculation that rests partly on structures which only the potential relaxed.", "PET-OMat learned the oxides and fluorides of Mo with a Hubbard U. PET-OMat takes no spins as input, and learned mostly from parallel ones.", "In the supercell the potential has 2.00 eV for the saddle that limits its own easiest path, and on the same structures, with no atom moved, a second potential, MACE-MPA-0, has 2.02 eV.", "The remaining notes are on the crystal's structure and ground state.", "Learned potentials relaxed some other structures of this formula and put them higher, and DFT didn't calculate them, so one may still be lower.", "A U works against bonds between atoms of Mo or W, and favours moments in their place: in our tests with r²SCAN, it removed the pairs of MoO₂'s measured structure, and took the real La₂Mo₂O₇ from 9 to 67 meV per atom above the hull. Here such atoms have moments and lie near enough to bond, so those moments, the structure and any gap may be false, and the crystal may seem more stable than it is."]}, "run_times": {"this_property": ["The learned potential PET-OMat, relaxations and nudged elastic bands for a vacancy's hops, then single points of the smaller cell in MACE-MPA-0 (95 atoms, at least 3 paths, minima and saddles relaxed again with 191 atoms): 8.1 min on 16 vCPUs (AMD EPYC).", "The learned potential PET-OMat, finite-difference Hessian to precondition DFT's steps, 2 runs (95 atoms): 63 to 66 s each on 4 vCPUs (Intel Xeon).", "r²SCAN+U single point, 2 runs (95 atoms, 1 k-point, spin-polarised, charged cell): 4.3 to 13 min each on 16 vCPUs (AMD EPYC).", "r²SCAN+U single point, 8 runs (95 atoms, 1 k-point, spin-polarised, charged cell): 23 to 89 s each on 16 vCPUs, summing to 5.7 min.", "Together these used 8.4 vCPU-hours."]}}